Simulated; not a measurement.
{"formula": "NaLi2AsF6", "space_group": "R3", "property": "band gap", "method": {"name": "HSE06, without phonons or spin–orbit coupling, but for the values that name the coupling", "program": "dft"}, "notes": ["HSE06's band edges were sought on its k-mesh, at points where the ground state's bands lie at or near their edges, and where its own levels pointed to a narrower gap. So a place that symmetry doesn't fix is usually taken from those bands, and is only rough.", "Coordinates of k are in the reciprocal axes of the conventional cell."], "values": {"band_gap_eV": 6.83, "gap_type": "indirect", "valence_top_at": "near k = (0, 0.24, 1.49)", "conduction_bottom_at": "zone-boundary point k = (0.5, 0, 0.5)", "least_direct_gap_eV": 6.89, "least_direct_gap_at": "zone-boundary point k = (0, 0, 1.5)", "band_gap_with_spin_orbit_eV": 6.81}, "structure": {"cell": {"a": 5.428, "c": 13.611}, "sites": [["Na", "3a", 0, 0, 0], ["Li", "3a", 0, 0, 0.1983], ["Li", "3a", 0, 0, 0.7406], ["As", "3a", 0, 0, 0.5158], ["F", "9b", 0.0631, 0.343, 0.7896], ["F", "9b", 0.0882, 0.7019, 0.2705]], "relaxed_in": "r²SCAN", "starting_structure": "a calculated one from the Alexandria database"}, "ground_state": {"method": "r²SCAN", "program": "dft", "energy_above_hull_meV_per_atom": 66, "band_gap_eV": 5.75, "magnetic_order": "none"}, "notes_on_the_results": {"notes": ["The gap with spin–orbit coupling is HSE06's, less the 0.02 eV that the coupling takes from the gap in r²SCAN on this structure."], "on_the_method": {"known_error": "In our tests on 19 halides to which it gave over 6 eV, HSE06 was 2 eV narrower than the measured gap on average."}}, "run_times": {"this_property": ["HSE06 single point with band energies (10 atoms, 50 k-points, bands at 3 k-points): 11 s on 16 vCPUs (Intel Xeon).", "r²SCAN+SOC single point with band energies (10 atoms, 98 k-points, with a search for the band edges over many further k-points): 23 s on 16 vCPUs (Intel Xeon).", "Together these used 9.1 vCPU-minutes.", "Of these, the runs added for a study of the band edges with spin–orbit coupling (methods run: r²SCAN+SOC) used 6.1 vCPU-minutes.", "A calculation may also rest on runs that weren't added for it."]}}